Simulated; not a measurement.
{"material": "amorphous SiO₂/largely crystalline HfO₂ with an oxide layer of V, at 10.9×10¹⁴ cations/cm²", "family": "thinner and thicker dipole layers between amorphous silica and largely crystalline hafnia", "design": {"dopant": "V", "codopant": null, "share": 50, "cations": 12}, "added_cations_1e14_per_cm2": {"V": 10.88}, "method": "Learned potentials made this structure. NEP89 quenched the two films, and PET-MAD relaxed them, and then, with every mass set to 25 u, melted the middle of the stack at 5000 K, held it at 3200 K for 4.5 ps, cooled it to 1400 K in 9 ps and then to 100 K, and relaxed it. r²SCAN at 500 eV (PAW, Γ point, dipole correction) then relaxed it for up to 12 steps, towards 0.12 eV/Å. Atoms tagged 0 stayed where the potentials put them, and those tagged 2 moved as one body. The undoped stacks' and crystalline oxides' values were calculated beforehand in the DFT code, with the same PAW files. A threshold shift is the vacuum step of a blank, which is the same stack with a layer of HfO₂, less this stack's. Each film's order is measured by the strongest Bragg peak of its outermost 12 cations, which is 1 in a perfect crystal. With only that many atoms, even a glass has a sizeable peak by chance. They are mostly atoms that are held during the melt, so either film can be less ordered nearer the layer. A cell counts only if a chain of bonds to oxygen joins the silica to the hafnia. By our own rule, a bond is within 1.25 times the sum of two covalent radii, or 3.1 Å for Ag, Cd, Hg, Tl, Pb, Bi and Po. This test wasn't applied to the blank's cells, or to those of the check against measurements. The blank's layer has as many cations as this one. What HSE06 adds to the blank is taken from a blank with eight.", "check_against_measurements": "At this dose the method failed its check. With La, Al and Y, mean shifts from the blank were 0.37 V off, where predicting no shift gives 0.29, though the three came out in the measured order. From the stack with no layer, which wasn't the check's zero, they were 0.20 V off. The measured values were interpolated or scaled from other doses, and the other elements and quantities are unchecked at this one. No measured shift was compared for V.", "limits": "There is no silicon channel, gate metal or fixed charge, and the layer was put at the interface by hand. The potentials have no explicit long-range electrostatics. PET-MAD's energies favour large dipoles more than r²SCAN's do, so it probably exaggerates differences between layers. The slab's free faces can set its gap. The melt's height is fixed by an assumed volume for each oxide, which the added thickness mostly repeats.", "zero_of_the_shifts": "The blank only adds HfO₂ to HfO₂, which should shift nothing, yet its vacuum step lies 0.41 ± 0.05 V from that of the stack with no layer, for an unknown cause. So the zero of these shifts is unsure by about that much, and those from the blank were mostly more negative than the measured ones.", "threshold_shift_of_all_cells_V": {"mean": -0.652, "standard_error": 0.079, "cells": 111, "mean_from_the_stack_with_no_layer": -0.259}, "r2SCAN": {"vacuum_step_hafnia_less_silica_eV": -0.75, "slab_gap_eV": 1.662, "highest_filled_state_shares": {"O": 0.95, "Si": 0.0, "Hf": 0.05, "V": 0.0}, "lowest_empty_state_shares": {"O": 0.21, "Si": 0.0, "Hf": 0.0, "V": 0.78}, "threshold_shift_V": -0.801, "largest_force_left_eV_per_angstrom": 0.101, "dopants": {"V": {"effective_coordination_number": 3.7, "oxygen_bond_angstrom": 1.717, "share_of_its_oxygens_on_Si": 0.17, "share_of_its_oxygens_on_Hf": 0.25}}, "strongest_Bragg_peak_of_the_outermost": {"Hf": 1.0, "Si": 0.7}, "fewest_bonds_to_cut_to_part_the_films": 1, "Si_O_Si_bridges": 45, "oxygens_on_one_Si": 6, "O_O_bonds": 0}, "structure_from_the_learned_potentials": {"cell_angstrom": [10.5, 10.5, 32.0], "elements": "O Si Si O O O Si O O O O Si O Si Si O Si Si O O O Si Si O O O O O O O O O Si O O O Si Si O O O Si O O O O Si O Si O Si O O O O Si O O Si Si O O Si Si O O Si O Si O O O Hf O O Hf O O Hf O O O Hf Hf Hf O O Hf O O Hf O O Hf O O O Hf O O O O O O Hf Hf O O O O O O O O O O O Hf Hf O O O O O O Hf Hf O O Hf O O Hf Hf Hf O O O O Hf O Hf Hf Hf V O O O O V V O O O V V O O O O O V O O V O O O O V O O O O O V V O V O O O O V O O", "tags": "110111100111101011111011101101111001010000000011000001100111110010010000122122112221122122111222111111122111211212221221112122122211222221111221111111111111111111111111111111111111111111", "positions_angstrom": [[1.544, 2.697, 9.936], [1.986, 8.32, 9.498], [0.545, 3.571, 8.966], [1.503, 4.009, 12.284], [10.215, 4.411, 10.042], [8.676, 2.647, 11.879], [4.678, 2.929, 11.467], [4.433, 6.752, 5.379], [5.133, 9.379, 5.875], [8.171, 9.497, 10.479], [4.853, 5.476, 9.587], [9.554, 5.583, 10.895], [0.701, 1.616, 12.334], [8.955, 9.348, 7.015], [5.888, 7.596, 12.411], [5.259, 4.156, 5.435], [0.395, 7.824, 12.009], [8.33, 9.333, 12.092], [1.397, 8.17, 13.204], [4.983, 2.384, 9.935], [8.437, 5.061, 11.94], [8.358, 6.497, 8.269], [4.28, 9.411, 11.027], [6.179, 3.009, 12.156], [4.145, 4.429, 11.894], [4.256, 7.725, 7.816], [8.91, 6.606, 9.794], [0.276, 6.246, 11.727], [6.817, 6.023, 8.192], [2.858, 6.113, 13.721], [9.422, 8.23, 12.459], [6.958, 8.745, 12.691], [5.76, 1.012, 9.445], [9.848, 2.943, 7.991], [9.446, 10.3, 8.229], [5.07, 7.983, 11.059], [4.066, 5.213, 5.813], [1.789, 2.568, 11.572], [5.896, 3.523, 7.845], [5.955, 1.586, 5.919], [10.474, 4.151, 5.702], [6.244, 3.152, 6.299], [1.408, 8.662, 8.052], [2.59, 8.597, 5.812], [10.284, 9.016, 6.09], [8.441, 7.936, 7.589], [7.54, 3.731, 11.557], [9.834, 0.999, 10.35], [6.064, 0.06, 6.533], [7.864, 3.404, 6.112], [1.165, 8.214, 6.519], [2.559, 4.74, 5.365], [1.379, 4.453, 7.868], [7.372, 1.212, 9.366], [3.324, 2.068, 11.858], [1.242, 4.994, 6.316], [0.971, 6.608, 6.348], [2.568, 6.781, 9.471], [9.653, 1.397, 11.903], [8.673, 0.248, 9.559], [5.364, 0.036, 10.678], [7.133, 4.114, 10.019], [9.262, 3.897, 6.777], [3.867, 6.323, 8.606], [3.142, 9.381, 9.895], [5.434, 0.229, 8.033], [4.122, 8.143, 6.218], [0.837, 8.509, 10.613], [6.134, 4.733, 8.906], [9.126, 5.378, 7.419], [7.634, 10.082, 6.376], [3.843, 5.244, 7.412], [3.647, 2.156, 21.223], [5.576, 7.671, 24.818], [5.575, 10.395, 24.625], [0.334, 2.423, 21.244], [9.076, 7.671, 24.817], [7.328, 5.185, 26.58], [0.532, 7.368, 21.05], [7.393, 1.046, 22.963], [9.078, 10.394, 24.625], [0.325, 2.744, 26.63], [9.076, 3.892, 26.206], [9.093, 5.01, 22.463], [7.422, 2.305, 21.321], [3.825, 5.186, 26.58], [9.074, 2.42, 24.817], [3.865, 7.621, 21.334], [3.825, 7.994, 26.632], [7.325, 2.743, 26.635], [9.042, 10.166, 22.529], [0.309, 1.016, 22.96], [5.537, 8.878, 20.958], [9.077, 9.141, 26.208], [0.326, 7.993, 26.631], [0.327, 10.436, 26.582], [2.129, 7.338, 17.038], [2.14, 4.874, 22.498], [5.6, 6.373, 21.081], [3.809, 9.03, 22.81], [6.05, 3.779, 20.531], [7.309, 6.31, 22.988], [9.006, 6.654, 21.153], [0.325, 5.186, 26.58], [2.076, 3.891, 26.206], [7.208, 7.64, 21.342], [3.863, 6.276, 22.991], [5.545, 1.272, 21.235], [7.326, 10.434, 26.582], [3.703, 1.005, 22.955], [7.868, 9.647, 17.885], [9.078, 5.145, 24.622], [4.0, 3.734, 22.506], [2.077, 10.394, 24.625], [5.576, 5.145, 24.624], [5.576, 2.42, 24.819], [7.322, 8.997, 22.83], [5.576, 3.892, 26.207], [7.325, 6.556, 25.106], [7.776, 9.509, 15.195], [9.058, 3.568, 20.987], [0.402, 6.268, 22.886], [2.076, 2.42, 24.817], [10.031, 0.47, 18.615], [3.826, 2.744, 26.633], [3.826, 1.305, 25.108], [5.633, 4.956, 22.512], [7.326, 7.993, 26.634], [2.075, 5.145, 24.623], [2.076, 9.141, 26.207], [9.172, 1.055, 21.032], [10.152, 8.761, 16.357], [0.325, 6.555, 25.105], [5.577, 9.142, 26.208], [0.324, 1.305, 25.107], [2.075, 7.672, 24.815], [3.826, 10.435, 26.583], [2.079, 3.492, 20.979], [4.812, 6.39, 16.816], [1.992, 10.103, 22.47], [0.132, 8.955, 22.373], [7.325, 1.306, 25.108], [3.825, 6.556, 25.106], [5.529, 10.205, 22.516], [5.227, 3.728, 19.003], [2.119, 3.795, 14.849], [7.435, 1.372, 19.307], [10.236, 6.077, 17.27], [9.203, 1.095, 16.246], [1.563, 4.844, 13.824], [3.101, 8.314, 13.695], [4.203, 2.422, 19.152], [8.572, 3.535, 14.664], [0.329, 3.783, 22.747], [10.403, 1.843, 17.431], [9.217, 4.653, 15.546], [6.179, 6.014, 12.436], [2.089, 4.987, 17.926], [7.298, 3.787, 22.748], [8.382, 9.271, 20.524], [0.272, 8.038, 19.014], [8.474, 0.064, 19.296], [4.802, 7.478, 13.654], [2.252, 6.244, 21.04], [6.497, 5.714, 17.127], [1.286, 1.518, 16.794], [1.988, 0.982, 20.985], [0.222, 5.444, 19.74], [3.641, 9.559, 12.523], [4.613, 5.463, 13.267], [8.878, 0.227, 12.717], [9.933, 3.671, 16.889], [4.254, 5.063, 18.999], [7.778, 5.717, 15.939], [0.351, 2.898, 18.982], [0.432, 7.628, 17.414], [8.743, 9.904, 16.364], [3.06, 8.998, 15.092], [3.438, 6.441, 17.904], [7.039, 6.468, 18.417], [3.769, 7.51, 19.076], [10.492, 5.355, 14.529], [6.266, 4.007, 17.567], [0.509, 4.625, 18.374], [5.095, 4.598, 14.487], [2.139, 8.714, 20.97]]}, "structure_after_r2SCAN": {"cell_angstrom": [10.5, 10.5, 32.0], "elements": "O Si Si O O O Si O O O O Si O Si Si O Si Si O O O Si Si O O O O O O O O O Si O O O Si Si O O O Si O O O O Si O Si O Si O O O O Si O O Si Si O O Si Si O O Si O Si O O O Hf O O Hf O O Hf O O O Hf Hf Hf O O Hf O O Hf O O Hf O O O Hf O O O O O O Hf Hf O O O O O O O O O O O Hf Hf O O O O O O Hf Hf O O Hf O O Hf Hf Hf O O O O Hf O Hf Hf Hf V O O O O V V O O O V V O O O O O V O O V O O O O V O O O O O V V O V O O O O V O O", "tags": "110111100111101011111011101101111001010000000011000001100111110010010000122122112221122122111222111111122111211212221221112122122211222221111221111111111111111111111111111111111111111111", "positions_angstrom": [[1.545, 2.697, 9.933], [1.987, 8.325, 9.497], [0.545, 3.571, 8.966], [1.495, 4.014, 12.279], [10.204, 4.392, 10.048], [8.657, 2.635, 11.892], [4.666, 2.946, 11.452], [4.433, 6.752, 5.379], [5.133, 9.379, 5.875], [8.153, 9.518, 10.477], [4.854, 5.478, 9.583], [9.548, 5.571, 10.895], [0.7, 1.623, 12.333], [8.955, 9.348, 7.015], [5.874, 7.629, 12.403], [5.259, 4.156, 5.435], [0.371, 7.818, 12.001], [8.316, 9.344, 12.089], [1.349, 8.188, 13.212], [4.975, 2.397, 9.921], [8.435, 5.047, 11.944], [8.358, 6.497, 8.269], [4.258, 9.426, 11.02], [6.163, 3.021, 12.143], [4.134, 4.444, 11.868], [4.256, 7.725, 7.816], [8.913, 6.598, 9.793], [0.268, 6.238, 11.731], [6.817, 6.023, 8.192], [2.855, 6.133, 13.681], [9.387, 8.214, 12.421], [6.938, 8.778, 12.699], [5.749, 1.018, 9.442], [9.848, 2.943, 7.991], [9.446, 10.3, 8.229], [5.063, 8.009, 11.044], [4.066, 5.213, 5.813], [1.784, 2.574, 11.568], [5.896, 3.523, 7.845], [5.955, 1.586, 5.919], [10.474, 4.151, 5.702], [6.244, 3.152, 6.299], [1.408, 8.662, 8.052], [2.59, 8.597, 5.812], [10.284, 9.016, 6.09], [8.441, 7.936, 7.589], [7.534, 3.727, 11.554], [9.823, 1.014, 10.349], [6.064, 0.06, 6.533], [7.864, 3.404, 6.112], [1.165, 8.214, 6.519], [2.559, 4.74, 5.365], [1.379, 4.453, 7.868], [7.363, 1.22, 9.361], [3.32, 2.083, 11.847], [1.242, 4.994, 6.316], [0.971, 6.608, 6.348], [2.577, 6.789, 9.483], [9.654, 1.402, 11.907], [8.666, 0.259, 9.554], [5.342, 0.06, 10.685], [7.131, 4.11, 10.016], [9.262, 3.897, 6.777], [3.867, 6.323, 8.606], [3.136, 9.399, 9.874], [5.434, 0.229, 8.033], [4.122, 8.143, 6.218], [0.839, 8.503, 10.614], [6.134, 4.733, 8.906], [9.126, 5.378, 7.419], [7.634, 10.082, 6.376], [3.843, 5.244, 7.412], [3.715, 2.121, 21.273], [5.647, 7.624, 24.868], [5.646, 10.347, 24.675], [0.405, 2.386, 21.312], [9.147, 7.623, 24.867], [7.399, 5.137, 26.629], [0.609, 7.334, 21.102], [7.476, 1.015, 23.001], [9.149, 10.347, 24.675], [0.396, 2.697, 26.679], [9.147, 3.844, 26.256], [9.158, 4.973, 22.513], [7.494, 2.272, 21.368], [3.896, 5.138, 26.63], [9.145, 2.373, 24.867], [3.938, 7.59, 21.381], [3.896, 7.946, 26.682], [7.396, 2.696, 26.685], [9.113, 10.134, 22.585], [0.374, 0.982, 23.004], [5.61, 8.849, 21.012], [9.148, 9.094, 26.258], [0.398, 7.946, 26.681], [0.398, 10.388, 26.632], [2.212, 7.297, 17.103], [2.215, 4.839, 22.546], [5.676, 6.333, 21.122], [3.884, 8.996, 22.852], [6.132, 3.75, 20.544], [7.38, 6.274, 23.029], [9.078, 6.62, 21.193], [0.396, 5.138, 26.63], [2.148, 3.844, 26.256], [7.282, 7.598, 21.39], [3.929, 6.241, 23.033], [5.626, 1.244, 21.288], [7.397, 10.386, 26.632], [3.776, 0.972, 22.996], [7.953, 9.625, 17.901], [9.149, 5.097, 24.672], [4.081, 3.703, 22.534], [2.148, 10.346, 24.675], [5.648, 5.098, 24.674], [5.648, 2.373, 24.869], [7.405, 8.964, 22.871], [5.648, 3.844, 26.256], [7.396, 6.509, 25.156], [7.894, 9.498, 15.206], [9.132, 3.539, 21.04], [0.476, 6.232, 22.917], [2.148, 2.372, 24.867], [10.126, 0.415, 18.655], [3.897, 2.697, 26.682], [3.897, 1.257, 25.158], [5.699, 4.932, 22.571], [7.398, 7.946, 26.684], [2.146, 5.098, 24.673], [2.147, 9.094, 26.257], [9.247, 1.011, 21.059], [10.25, 8.719, 16.398], [0.396, 6.508, 25.155], [5.648, 9.094, 26.258], [0.396, 1.258, 25.157], [2.147, 7.624, 24.865], [3.897, 10.388, 26.633], [2.139, 3.451, 21.037], [4.868, 6.332, 16.828], [2.061, 10.068, 22.519], [0.196, 8.923, 22.408], [7.396, 1.258, 25.158], [3.896, 6.509, 25.156], [5.604, 10.169, 22.564], [5.288, 3.676, 19.044], [2.178, 3.788, 14.823], [7.525, 1.355, 19.338], [10.32, 6.022, 17.28], [9.332, 1.054, 16.27], [1.572, 4.841, 13.829], [3.057, 8.308, 13.689], [4.275, 2.366, 19.206], [8.652, 3.446, 14.694], [0.396, 3.755, 22.803], [10.518, 1.784, 17.477], [9.27, 4.572, 15.591], [6.174, 6.048, 12.421], [2.17, 4.947, 17.962], [7.353, 3.751, 22.786], [8.444, 9.249, 20.543], [0.343, 7.979, 19.05], [8.55, 0.038, 19.333], [4.779, 7.499, 13.629], [2.32, 6.203, 21.075], [6.534, 5.631, 17.158], [1.418, 1.466, 16.868], [2.064, 0.944, 21.036], [0.29, 5.392, 19.762], [3.6, 9.553, 12.507], [4.605, 5.489, 13.235], [8.895, 0.221, 12.715], [10.02, 3.603, 16.914], [4.32, 5.023, 19.064], [7.838, 5.623, 15.985], [0.42, 2.852, 19.017], [0.514, 7.576, 17.451], [8.842, 9.878, 16.4], [3.026, 8.983, 15.091], [3.525, 6.386, 17.964], [7.086, 6.372, 18.451], [3.858, 7.475, 19.111], [10.515, 5.315, 14.54], [6.303, 3.928, 17.578], [0.584, 4.576, 18.402], [5.08, 4.618, 14.449], [2.21, 8.68, 21.019]]}, "notes_on_the_results": {"note": "This is one small cell. Its step scatters from cell to cell by 0.6 to 1.2 V, depending on the layer, so only the mean of many is a prediction. A state's shares are as the DFT code divides it among the atoms, and another division would give other shares. In 27 of the 111 cells in the mean, cutting 3 bonds or fewer would part the two films. The other 84 have a mean shift of −0.61 ± 0.08 V."}, "run_times": ["melt and quench of 2 cells with the learned potential PET-MAD, 64 runs (186 atoms): 2,496 to 8,073 s each on 4 vCPUs (AMD EPYC, Intel Xeon).", "r²SCAN relaxation, 127 runs (186 atoms): 136 to 1,476 s each on 16 vCPUs (AMD EPYC, Intel Xeon).", "HSE06 single point, 4 runs (186 atoms): 783 to 1,793 s each on 16 vCPUs (AMD EPYC, Intel Xeon)."]}